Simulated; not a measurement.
{"formula": "Ca2Cu2Sn", "space_group": "Immm", "property": "Bader charges", "method": {"name": "r²SCAN, with Bader's analysis of the density", "program": "our DFT code", "known_error": "In our tests on over 100 crystals, our DFT code's and VASP's mean charges of an element differed by 0.01 e in the median, and by about 0.3 e at most, in perchlorates, where our DFT code's match a calculation with all the electrons."}, "notes": ["A Bader charge is not an oxidation state: in a salt it's usually smaller, and in an alloy it also counts how the atoms share the space.", "Our own script averages the atoms' charges, and gives any maximum of the density on a bond between two like atoms of a non-metal or metalloid to those atoms.", "Electrons between the atoms, as in an electride, count as an atom's unless the density has a maximum there.", "The values leave out spin–orbit coupling."], "structure": {"cell": {"a": 4.456, "b": 5.624, "c": 8.726}, "sites": [["Ca", "4i", 0, 0, 0.2997], ["Cu", "4g", 0, 0.2813, 0], ["Sn", "2b", 0, 0.5, 0.5]], "relaxed_in": "r²SCAN", "starting_structure": "a calculated one from the Alexandria database"}, "values": {"mean_charges_e": {"Ca": 1.34, "Cu": -0.74, "Sn": -1.2}, "mean_basin_volumes_Å3": {"Ca": 14.8, "Cu": 22.2, "Sn": 35.5}}, "ground_state": {"method": "r²SCAN", "program": "our DFT code", "energy_above_hull_meV_per_atom": 71, "magnetic_order": "none"}, "run_times": {"this_property": ["Our DFT code, r²SCAN single point with Bader charges (5 atoms, 864 k-points): 30 s on 4 vCPUs (Intel Xeon)."]}}